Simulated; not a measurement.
{"formula": "Fe3Ir", "space_group": "P2/m", "property": "Mössbauer parameters", "of": {"nucleus": "193Ir"}, "method": {"name": "r²SCAN", "program": "dft", "known_error": "These runs use the DFT code's usual PAW data, as the ground state did."}, "notes": ["The hyperfine field rests on the calculated magnetic order, leaves out its orbital and dipolar parts, which can be as large, and isn't given as a value. It has hardly been tested at this nucleus, and may be several times off.", "Spin–orbit coupling is left out, which can move the gradients at and beside Ir. In our tests it moved some heavy elements' by next to nothing, and Bi's in Bi₂Se₃ by over half.", "The gradients are those of the magnetic state, whose order, uneven filling of the orbitals or slight distortion can give a site a gradient or an asymmetry that the structure's symmetry forbids.", "The remaining notes are on the crystal's structure and ground state.", "r²SCAN puts the magnetic metals Cr, Fe and Co too low in energy beside many of their compounds, so one that has been made can seem unstable, most of all where that element is among its competing phases.", "The magnetic orders were compared without spin–orbit coupling, which is strong on Ir, and can change which is lowest.", "r²SCAN can give a metal moments that are too large, or that the real one lacks, and can choose the wrong order."], "values": {"sites": {"Ir": {"isomer_shift_mm_per_s": 0.88, "quadrupole_splitting_mm_per_s": -0.95, "Vzz_1e21_V_per_m2": -6.16, "asymmetry": 0.04, "Vzz_axis": "along a (towards a neighbouring Ir)", "contact_hyperfine_field_T": null}}}, "structure": {"cell": {"a": 2.624, "b": 4.105, "c": 4.83, "beta": 100.53}, "sites": [["Fe", "1a", 0, 0, 0], ["Fe", "2n", 0.2424, 0.5, 0.7573], ["Ir", "1g", 0.5, 0, 0.5]], "relaxed_in": "r²SCAN", "starting_structure": "a calculated one from the Alexandria database"}, "ground_state": {"method": "r²SCAN", "program": "dft", "energy_above_hull_meV_per_atom": 61, "magnetic_order": "ferromagnetic"}, "notes_on_the_results": {"notes": ["The parameters are for atoms at rest. Velocities are for the γ ray of 73 keV. The splitting has the sign of eQVzz, for the ground level's tabulated quadrupole moment Q of +751 mb (Stone, IAEA, INDC(NDS)-0833, 2021).", "At Ir the calculation gives a contact hyperfine field of −110.5 T, counted as positive along the crystal's net spin moment.", "By Löwdin's projections in the DFT code, Ir's d orbitals hold 8.08 electrons, and dxy + dx²−y² − (dxz + dyz)/2 − dz² is +0.12, with z along the axis of Vzz. These counts move charge from anions to cations, so they compare only between sites with like neighbours, and to about 0.03 electron. A positive imbalance makes Vzz more positive, but uneven p orbitals, which aren't counted, often outweigh it.", "The isomer shift is against Ir metal, from the density at the nucleus by a straight line that is fitted to the measured shifts of 7 sites. So few sites make the known error itself unsure, and five of them are complex ions, which we calculated in salts of our own choice.", "The remaining notes are on the crystal's structure and ground state.", "The crystal lies 61 meV per atom above another structure of this formula, one built by analogy with a form of Fe₃Co, in space group P4/mmm."]}, "run_times": {"this_property": ["r²SCAN single point with electric field gradients (4 atoms, 19,264 k-points, spin-polarised): 3.1 min on 16 vCPUs (Intel Xeon).", "r²SCAN single point with electric field gradients on a coarser k-mesh as a check (4 atoms, 7,440 k-points, spin-polarised): 56 s on 16 vCPUs (Intel Xeon).", "r²SCAN single point (4 atoms, 4,000 k-points, spin-polarised): 33 s on 16 vCPUs (AMD EPYC).", "Together these used 74 vCPU-minutes."]}}